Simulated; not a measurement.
{"formula": "Na2PtF6", "space_group": "P321", "property": "Seebeck coefficient against doping and temperature", "of": {"carriers": "holes"}, "method": {"name": "Boltzmann equation at a constant relaxation time, on HSE06's bands with spin–orbit coupling, as our own script fitted them to its levels and r²SCAN's", "program": "The DFT code and BoltzTraP2 26.3.1", "known_error": "In our only tests with gaps over 1 eV in r²SCAN, on three oxides and TiCoSb, whose gaps reach 2.2 eV, it fell short of all 14 measured coefficients, typically by a third. Our checks add no k-points between the lines that a note describes, so a value can occasionally be off by several times what they show, above all where many bands cross near an edge, as in a supercell."}, "notes": ["Each mass is that of one parabolic band with as many holes and the same conductivity or Seebeck coefficient.", "The values without an axis are for grains of all orientations side by side.", "While one sign of carrier conducts, the coefficient depends on how the relaxation time changes with energy, and not on its length. The second set of values has scattering in proportion to the density of states, which in doped crystals missed measurements by more, nearly always falling short, and sometimes had the wrong sign.", "Doping only moves the Fermi level in the static crystal's bands, which is crude at 10²¹ per cm³. Phonon drag and polarons are left out, and whether the crystal can be so doped or so heated isn't calculated.", "The remaining notes are on the crystal's structure and ground state.", "In our tests on compounds of Rh, Ir, Pd, Pt or Au with oxygen or a halogen, the gap in r²SCAN was typically 30 to 50% narrower than HSE06's, which may itself be too wide.", "With spin–orbit coupling a gap in r²SCAN is usually too narrow, so it needn't be nearer the real one than the gap without."], "caution": "Some of these results are doubtful; see the notes after them.", "structure": {"cell": {"a": 9.301, "c": 5.11}, "sites": [["Na", "3e", 0.3676, 0, 0], ["Na", "3f", 0.7014, 0, 0.5], ["Pt", "1a", 0, 0, 0], ["Pt", "2d", "1/3", "2/3", 0.4967], ["F", "6g", 0.095, 0.2016, 0.2086], ["F", "6g", 0.1348, 0.5849, 0.2821], ["F", "6g", 0.2208, 0.4671, 0.7107]], "relaxed_in": "r²SCAN", "starting_structure": "a calculated one from the Materials Project"}, "values": {"net_doping_per_cm3": [1e+18, 1e+19, 1e+20, 1e+21], "seebeck_coefficient_microvolt_per_K": {"300 K": [803, 604, 405, 200], "600 K": [810, 612, 412, 208], "900 K": [817, 619, 420, 216]}, "seebeck_coefficient_with_scattering_by_density_of_states_microvolt_per_K": {"300 K": [803, 604, 405, 200], "600 K": [809, 610, 412, 207], "900 K": [819, 620, 422, 218]}, "seebeck_coefficient_by_axis_microvolt_per_K": {"a": {"300 K": [805, 607, 408, 202], "600 K": [811, 613, 414, 209], "900 K": [817, 619, 420, 216]}, "c": {"300 K": [782, 584, 385, 180], "600 K": [801, 602, 403, 199], "900 K": [819, 621, 422, 220]}}, "conductivity_over_relaxation_time_1e18_per_ohm_m_s": {"300 K": [4.3e-05, 0.00043, 0.0043, 0.039], "600 K": [2.1e-05, 0.00021, 0.0021, 0.019], "900 K": [1.4e-05, 0.00014, 0.0014, 0.013]}, "conductivity_over_relaxation_time_by_axis_1e18_per_ohm_m_s": {"a": {"300 K": [5.7e-05, 0.00057, 0.0057, 0.053], "600 K": [2.9e-05, 0.00029, 0.0028, 0.026], "900 K": [1.8e-05, 0.00018, 0.0018, 0.017]}, "c": {"300 K": [1.5e-05, 0.00015, 0.0014, 0.013], "600 K": [6.4e-06, 6.4e-05, 0.00063, 0.0057], "900 K": [4e-06, 4e-05, 0.0004, 0.0037]}}, "fermi_level_below_the_valence_band_top_eV": {"300 K": [-0.22, -0.17, -0.11, -0.04], "600 K": [-0.47, -0.35, -0.23, -0.11], "900 K": [-0.71, -0.53, -0.36, -0.17]}, "conductivity_mass_in_electron_masses": {"300 K": [650, 660, 660, 720], "600 K": [1300, 1300, 1300, 1500], "900 K": [2100, 2100, 2100, 2200]}, "seebeck_mass_in_electron_masses": {"300 K": [11, 11, 11, 9.6], "600 K": [5.8, 5.8, 5.7, 5.1], "900 K": [4.1, 4.1, 4.1, 3.7]}, "highest_power_factor_over_relaxation_time_1e10_W_per_m_K2_s": {"300 K": 0.16, "600 K": 0.084, "900 K": 0.059}, "doping_at_that_power_factor_per_cm3": {"300 K": 1e+21, "600 K": 1e+21, "900 K": 1e+21}, "seebeck_coefficient_at_that_power_factor_microvolt_per_K": {"300 K": 203, "600 K": 208, "900 K": 216}, "gap_of_these_bands_eV": 4.82}, "ground_state": {"method": "r²SCAN", "program": "dft", "energy_above_hull_meV_per_atom": 0, "magnetic_order": "none"}, "notes_on_the_results": {"notes": ["The holes are so heavy that they may hop rather than move in bands, which the calculation assumes.", "The bands are r²SCAN's, corrected by a fit to HSE06's own levels at 23 k-points. Near the edges the fit misses a point that is left out of it by about 2 meV, on average.", "The bands have a gap of 4.82 eV, against a gap of 3.11 eV in r²SCAN with spin–orbit coupling.", "Within 0.3 eV of their top, the valence bands have maxima at H (one valley, in one spin–orbit branch), at A (one valley, in one spin–orbit branch), at K (one valley, in one spin–orbit branch, 0.01 eV lower), at M (one valley, in one spin–orbit branch, 0.02 eV lower) and further off at other points. Valleys with a barrier of under 15 meV between them count as one. Where the coupling parts the spins, a valley that is named for a point may lie beside it. Where two bands cross, the interpolation can make the crossing look like a valley.", "The sums count the calculated bands' states within 1.2 eV of the band edges, with BoltzTraP2's limit on the Fermi function's argument (fd._FD_XMAX) set to 60. For the second set, our script finds the mean squared velocity at each energy in bins of 0.005 meV, on up to eight randomly shifted k-meshes.", "BoltzTraP2 interpolated the bands from 121 k-points that symmetry leaves distinct, and misses further points near the edges by about 1 meV. The crystal's lattice planes lie up to 8.1 Å apart, so each k-point near a band edge was put on a line of 16 across the zone, at right angles to those planes. As a check, the sums were repeated with lines of half as many, with other random shifts. That changes the given tables of Seebeck coefficients and conductivities by 3% or less, with a coefficient's size taken as at least 86 μV/K and at most 500.", "The highest power factor is sought among the dopings of 10¹⁷ to 10²¹ per cm³ that give the coefficient the carriers' own sign, and leave the Fermi level within 0.5 eV of the gap. At 600 and 900 K it is still rising at one of those limits."]}, "run_times": {"this_property": ["r²SCAN+SOC single point with band energies, 3 runs (27 atoms, 36 k-points): from 39 s (bands at 6 k-points) to 85 s (bands at 28 k-points) on 16 vCPUs (Intel Xeon), summing to 3.3 min.", "Gaussian-process model of a hybrid's correction to the bands, 2 runs: 2 s each on 4 vCPUs (AMD EPYC).", "HSE06+SOC single point with band energies, 3 runs (27 atoms, 16 k-points, light settings): from 5.4 min to 7.0 min (both of those: bands at 6 k-points) on 32 vCPUs (Intel Xeon), summing to 18 min.", "r²SCAN+SOC single point with band energies, 2 runs (27 atoms, 36 k-points, bands at 52 k-points): 2.7 to 4.0 min each on 16 vCPUs (Intel Xeon).", "BoltzTraP2, band interpolation and Boltzmann transport, 2 runs (27 atoms, 30 bands): 54 s (57 irreducible k-points) and 65 s (121 irreducible k-points) on 4 vCPUs (Intel Xeon).", "BoltzTraP2, band interpolation and search for valleys (27 atoms, 30 bands, 23 irreducible k-points): 3 s on 4 vCPUs (Intel Xeon).", "Together these used 12 vCPU-hours."]}}